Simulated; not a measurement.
{"formula": "Al2CO", "space_group": "P-4m2", "property": "electronic permittivity and Born charges", "method": {"name": "HSE06 perturbation theory, with the ions held, on the structure from r²SCAN", "program": "dft", "known_error": "In our tests of HSE06 on 19 crystals without moments, the electronic permittivity was typically 2% from the measured one, and at worst 35% too low."}, "notes": ["The indices and the reflectance, at normal incidence, hold well below the gap and above the vibrations, and the polarisability is by Clausius and Mossotti's relation. A single permittivity is a mean over directions, and the single index and the reflectance follow from the mean electronic permittivity. The principal indices are listed lowest first, and the birefringence is their spread.", "Tensors have x along a and y in the plane of a and b, and a Born tensor is that of the atom at its site's listed position, with a row for each direction of the field.", "The structure's stability wasn't tested in HSE06.", "The remaining notes are on the crystal's structure and ground state.", "The gap in r²SCAN is typically 20 to 30% too narrow, by our tests."], "caution": "Some of these results are doubtful; see the notes after them.", "values": {"electronic_permittivity": 4.91, "refractive_index": 2.21, "principal_refractive_indices": [2.154, 2.154, 2.332], "birefringence": 0.178, "reflectance_below_the_gap": 0.143, "electronic_polarisability_Å3_per_formula_unit": 5.99, "electronic_permittivity_tensor": [[4.64, 0, 0], [0, 4.64, 0], [0, 0, 5.44]], "born_charges_e": [{"site": "Al", "mean": 2.61, "tensor": [[2.45, 0, 0], [0, 2.75, 0], [0, 0, 2.63]]}, {"site": "C", "mean": -2.69, "tensor": [[-2.73, 0, 0], [0, -2.73, 0], [0, 0, -2.61]]}, {"site": "O", "mean": -2.53, "tensor": [[-2.47, 0, 0], [0, -2.47, 0], [0, 0, -2.64]]}]}, "measured": ["Measured on Al2OC (hexagonal, P63mc): refractive index 2.16 (at 589 nm, along c).", "Measured on Al2OC (hexagonal, P63mc): refractive index 2.11 (at 589 nm, in the basal plane)."], "structure": {"cell": {"a": 3.274, "c": 4.141}, "sites": [["Al", "2g", 0, 0.5, 0.2393], ["C", "1a", 0, 0, 0], ["O", "1c", 0.5, 0.5, 0.5]], "relaxed_in": "r²SCAN", "starting_structure": "a calculated one from the Open Quantum Materials Database"}, "ground_state": {"method": "r²SCAN", "program": "dft", "energy_above_hull_meV_per_atom": 100, "magnetic_order": "none"}, "notes_on_the_results": {"notes": ["Where the gap without exact exchange is narrow or closed, as it is here, HSE06's electronic permittivity can be far off.", "The remaining notes are on the crystal's structure and ground state.", "Another structure of this formula, one from the Materials Project in space group Pna2_1, lies 19 meV per atom below the crystal."]}, "run_times": {"this_property": ["HSE06 single point (4 atoms, 96 k-points): 5 s on 16 vCPUs (AMD EPYC).", "HSE06 DFPT permittivity and Born charges with their ground state (4 atoms, 96 k-points, 800-point k-mesh for the field's response in a reduced basis, 1,440-point k-mesh for the sum of the electric susceptibility, 48-point k-mesh for the exact exchange in that response): 69 s on 16 vCPUs (AMD EPYC).", "Together these used 20 vCPU-minutes."]}}